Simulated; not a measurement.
{"formula": "Al2GeO5", "space_group": "P-1", "property": "point defect", "of": {"defect": "Cl on O's site", "site": ["O", "2i", 0.048, 0.2918, 0.0597]}, "method": {"name": "HSE06 supercell at one k-point, with the atoms held where r²SCAN left them after a search in PBEsol, and corrected for its size", "program": "VASP 6.6.1, with our DFT code for the band gap and the permittivities, and pydefect 0.10.1 for the correction"}, "notes": ["Only the nearest neighbours are listed, so longer bonds may be left out.", "The remaining notes are on the crystal's structure and ground state.", "The gap in r²SCAN is typically 20 to 30% too narrow, by our tests."], "caution": "Some of these results are doubtful; see the notes after them.", "structure": {"cell": {"a": 5.641, "b": 7.262, "c": 8.03, "alpha": 73.91, "beta": 89.86, "gamma": 78.86}, "sites": [["Al", "2i", 0.0446, 0.3177, 0.2971], ["Al", "2i", 0.1409, 0.9025, 0.3898], ["Al", "2i", 0.3392, 0.1078, 0.0885], ["Al", "2i", 0.4484, 0.7083, 0.6974], ["Ge", "2i", 0.2059, 0.7015, 0.066], ["Ge", "2i", 0.309, 0.2944, 0.6679], ["O", "2i", 0.048, 0.2918, 0.0597], ["O", "2i", 0.0583, 0.2833, 0.5475], ["O", "2i", 0.1367, 0.8826, 0.631], ["O", "2i", 0.1639, 0.8989, 0.159], ["O", "2i", 0.2519, 0.5117, 0.7326], ["O", "2i", 0.258, 0.4882, 0.2438], ["O", "2i", 0.3215, 0.1185, 0.3183], ["O", "2i", 0.3732, 0.1029, 0.8625], ["O", "2i", 0.4425, 0.7256, 0.4607], ["O", "2i", 0.4465, 0.7171, 0.9284]], "relaxed_in": "r²SCAN", "starting_structure": "a guess, made by putting other elements into another crystal's structure, and relaxing or resizing it with learned potentials"}, "values": {"host_band_gap_eV": 6.04, "stable_charges": [1, -1], "transition_levels": [{"charges": "+1/-1", "above_valence_band_eV": 4.42, "below_conduction_band_eV": 1.62}]}, "ground_state": {"method": "r²SCAN", "program": "our DFT code", "energy_above_hull_meV_per_atom": 0, "magnetic_order": "none"}, "notes_on_the_results": {"notes": ["Charges from +1 to −1 were calculated, in a supercell of 96 atoms whose images lie 9.8 Å apart. There, at one mean-value k-point, away from Γ, VASP relaxed 14 defect structures with PBEsol, and then, with r²SCAN, the best at each charge that the defect held. A relaxation stops, often at its first step in the second functional, once it is predicted to gain under 4 meV more in the first or 8 meV in the second, and that gain is counted. One that runs out of steps may have up to 50 meV left. The size correction (after Kumagai and Oba) uses a static permittivity of 8.0 to 9.1 by axis. Of three sites it is on the one that is lowest at a charge of +1, by 0.08 and 0.33 eV in PBEsol. Its other charges were started only there, and on another site its levels may differ. Of the ten sites that O has, only three were calculated.", "VASP then ran HSE06 on three of the defect's structures and on the perfect cell, with the atoms held. Those are the states that were stable in r²SCAN or might become so, and the hybrid hasn't tested any other charge. The valence-band top is the perfect cell's highest level, moved by r²SCAN's step from its k-point to the true top, and the gap of 6.0 eV is HSE06's by our DFT code.", "As the Fermi level rises through the gap, the defect's charge goes from +1 to −1. (+1/−1) lies 4.42 eV above the valence-band top and 1.62 eV below the conduction-band bottom. It takes more than one electron at once (negative U), and there the charge 0 lies 0.18 eV higher.", "Counting from the valence-band top, the study from r²SCAN's energies, in the same gap, has (+1/0) at 4.04 eV; (0/−1) unsettled at 4.86 eV. That study's energy at a charge of 0 isn't plain r²SCAN's, whose self-interaction tends to spread a carrier. The trapped electron's energy is taken from its orbital, as calculated in the same structure without that carrier. Not all of that study's levels are settled.", "At a charge of +1, it has 1 Ge at 2.14 Å and 2 Al at 2.27 to 2.38 Å, where O had 1 Ge at 1.74 Å and 2 Al at 1.88 to 1.97 Å, and lies 0.3 Å off the site. At a charge of −1, it has 2 Al at 2.24 to 2.34 Å and 1 Ge at 2.47 Å, where O had 1 Ge at 1.74 Å and 2 Al at 1.88 to 1.97 Å, and lies 0.3 Å off the site, and one Ge atom has moved 0.9 Å away from the defect's site.", "With self-interaction taken out, the study in r²SCAN traps an electron 2.00 eV from the conduction-band bottom, at a charge of 0. Methods can differ by half an eV or more on such a carrier, even on one structure.", "HSE06 often makes so wide a gap too narrow, by a few tenths of an eV or, in the widest, by over 2 eV, so levels may lie further from one edge or both than is given, and one just inside the true gap may be missed."], "on_the_method": {"known_error": "Twenty donors' levels were 0.13 eV from measured ones on average, but the eight deeper than 0.1 eV were 0.3 off and the worst 1.2."}}, "run_times": {"this_property": ["Our DFT code, r²SCAN single point (32 atoms, 36 k-points): 13 s on 16 vCPUs (Intel Xeon).", "Our DFT code, HSE06 single point with band energies (32 atoms, 18 k-points, bands at 1 k-point): 76 s on 16 vCPUs (Intel Xeon).", "Our DFT code, r²SCAN single point with band energies (32 atoms, 60 k-points, bands at 4 k-points): 10 s on 16 vCPUs (Intel Xeon).", "Our DFT code, r²SCAN DFPT Γ-point phonons, permittivity and Born charges with their ground state (32 atoms, 36 k-points, further k-points of its own for the field's response): 1.8 min on 16 vCPUs (AMD EPYC).", "pydefect, finite-size charge corrections, 18 runs: 2 to 3 s each on 4 vCPUs, summing to 38 s.", "Its runs, timed or not, include those on the perfect crystal, and the semilocal search for the defect's structures."]}}